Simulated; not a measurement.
{"formula": "BaRh2B2N", "space_group": "I4/mmm", "property": "relaxed structure and formation energy", "method": {"name": "r²SCAN", "program": "dft", "known_error": "On alloys and other crystals with few anions or none in our tests, it missed measured formation enthalpies by 0.05 eV per atom and volumes by 1.5% on average. Its competing phases and elements may have used any of our builds. Put on one zero, their energies agreed within 0.13 meV per atom in nine of ten, but about one magnetic run in fifty ended in another state."}, "notes": ["A learned potential took the relaxation's first steps, and DFT finished it. No distortion of lower symmetry was looked for, except any that an order of spins or orbitals brings, so the crystal may be unstable against one.", "The hull is built from a list of measured and predicted phases of these elements, in the same method. Most of those were relaxed by a learned potential and then loosely by DFT, which in a few left the potential's cell as it was.", "In our tests the cohesive energies of 22 transition metals missed by 0.4 eV per atom on average, and a compound carries its elements' errors in proportion.", "The states at the Fermi level are averaged over about 0.1 eV.", "The formation energy is relative to bcc Ba, fcc Rh, α-rhombohedral B and N₂ molecules.", "Our list of phases has no other structure of this formula, so none was compared."], "structure": {"cell": {"a": 3.965, "c": 10.138}, "sites": [["Ba", "2a", 0, 0, 0], ["Rh", "4d", 0, 0.5, 0.25], ["B", "4e", 0, 0, 0.3588], ["N", "2b", 0, 0, 0.5]], "relaxed_in": "r²SCAN", "before_relaxation": {"source": "a calculated one, made by putting other elements into a structure from the Materials Project or the Crystallography Open Database and relaxing it with the learned potential PET-OMat", "space_group": "I4/mmm", "cell": {"a": 4.016, "c": 10.069}, "sites": [["Ba", "2a", 0, 0, 0], ["Rh", "4d", 0, 0.5, 0.25], ["B", "4e", 0, 0, 0.357], ["N", "2b", 0, 0, 0.5]]}}, "values": {"formation_energy_eV_per_atom": -0.755, "energy_above_hull_meV_per_atom": 32, "cohesive_energy_eV_per_atom": 5.77, "band_gap_eV": 0.0, "states_at_fermi_level_per_eV_per_atom": 0.2, "unenhanced_sommerfeld_coefficient_mJ_per_K2_per_mol_of_atoms": 0.47, "density_g_per_cm3": 7.89, "volume_Å3_per_atom": 13.28, "magnetic_order": "none", "dimensions_of_bonding": 3, "is_polar": false, "nearest_neighbours_Å": {"B–N": 1.43, "Rh–B": 2.27, "Ba–N": 2.8}, "neighbours": {"Ba": "4 N at 2.80 Å [BaN₄ square]", "Rh": "4 B at 2.27 Å and 4 Rh at 2.80 Å [RhB₄ tetrahedron, angles 104 to 122°]", "B": "1 N at 1.43 Å and 4 Rh at 2.27 Å", "N": "2 B at 1.43 Å (180° apart) and 4 Ba at 2.80 Å"}, "shortest_distances_of_other_pairs_Å": {"Ba–Rh": 3.22, "Ba–Ba": 3.96}, "lowest_mixture_of_other_formulas": [{"formula": "Ba2Rh9B6", "space_group": "R-3m", "share_of_atoms": 0.607, "formation_energy_eV_per_atom": -0.512, "structure_is_from": "our own calculations"}, {"formula": "Ba3B2N4", "space_group": "P2_12_12_1", "share_of_atoms": 0.268, "formation_energy_eV_per_atom": -1.225, "structure_is_from": "the Materials Project"}, {"formula": "BN", "space_group": "P6_3/mmc", "share_of_atoms": 0.095, "formation_energy_eV_per_atom": -1.379, "structure_is_from": "the Materials Project"}, {"formula": "BaRh2B2", "space_group": "I4/mmm", "share_of_atoms": 0.03, "formation_energy_eV_per_atom": -0.58, "structure_is_from": "the Materials Project"}], "energy_above_that_mixture_meV_per_atom": 32}, "notes_on_the_results": {"notes": ["Through its 4 N, Ba shares edges with 4 Ba, and corners with 4 Ba (Ba–N–Ba 180°). That count leaves out Rh and B.", "No lower state came from starting with parallel spins."]}, "run_times": {"relaxation_and_ground_state": ["The learned potential PET-MAD, first guess at the structure, which DFT may not use (6 atoms): 13 s on 4 vCPUs (AMD EPYC).", "r²SCAN single point, 5 runs (6 atoms): from 6 s (400 k-points, light settings) to 9 s (400 k-points, spin-polarised, light settings) on 4 vCPUs (AMD EPYC), summing to 41 s.", "r²SCAN relaxation (6 atoms, 512 k-points, 5 steps): 12 s on 4 vCPUs (AMD EPYC).", "r²SCAN relaxation (6 atoms, 1,125 k-points, 4 steps): 9 s on 16 vCPUs (AMD EPYC).", "r²SCAN single point with band energies (6 atoms, 576 k-points, bands at 284 k-points): 13 s on 4 vCPUs (AMD EPYC).", "Together these used 7.7 vCPU-minutes."]}}